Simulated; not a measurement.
{"formula": "YSc3Te2", "space_group": "C2/m", "property": "Bader charges", "method": {"name": "r²SCAN+rVV10, with Bader's analysis of the density", "program": "our DFT code", "known_error": "In our tests on over 100 crystals, our DFT code's and VASP's mean charges of an element differed by 0.01 e in the median, and by about 0.3 e at most, in perchlorates, where our DFT code's match a calculation with all the electrons."}, "notes": ["A Bader charge is not an oxidation state: in a salt it's usually smaller, and in an alloy it also counts how the atoms share the space.", "Our own script averages the atoms' charges, and gives any maximum of the density on a bond between two like atoms of a non-metal or metalloid to those atoms.", "Electrons between the atoms, as in an electride, count as an atom's unless the density has a maximum there.", "The values leave out spin–orbit coupling.", "The remaining notes are on the crystal's structure and ground state.", "r²SCAN+rVV10 can give a metal moments that are too large, or that the real one lacks, and can choose the wrong order."], "caution": "Some of these results are doubtful; see the notes after them.", "values": {"mean_charges_e": {"Y": 1.57, "Sc": null, "Te": -1.51}, "mean_basin_volumes_Å3": {"Y": 17.6, "Sc": 19.2, "Te": 37.7}, "electrons_outside_the_atoms_per_formula_unit": null}, "structure": {"cell": {"a": 15.13, "b": 4.022, "c": 11.488, "beta": 117.87}, "sites": [["Y", "4i", 0.1344, 0, 0.0632], ["Sc", "4i", 0.0415, 0, 0.3594], ["Sc", "4i", 0.2826, 0, 0.6114], ["Sc", "4i", 0.383, 0, 0.4025], ["Te", "4i", 0.1926, 0, 0.8141], ["Te", "4i", 0.4814, 0, 0.844]], "relaxed_in": "r²SCAN+rVV10", "starting_structure": "a calculated one from the Alexandria database"}, "ground_state": {"method": "r²SCAN+rVV10", "program": "our DFT code", "energy_above_hull_meV_per_atom": 62, "magnetic_order": "ferromagnetic", "kind_of_order_is_decided_in_this_method": false}, "notes_on_the_results": {"notes": ["The density has maxima away from the nuclei, whose 0.53 electrons per formula unit belong to no atom.", "Some are so faint that a small change of the density could remove them. Sc has +0.66 e with them and about +0.49 without, so its charge is not settled.", "The basins leave out 3% of the cell, where the density is under 0.001 electrons per bohr³ or belongs to no atom.", "The remaining notes are on the crystal's structure and ground state.", "The magnetic order is undecided, since the lowest states are too close to rank with confidence."]}, "run_times": {"this_property": ["Our DFT code, r²SCAN+rVV10 single point with Bader charges (12 atoms, 288 k-points, spin-polarised): 2.0 min on 16 vCPUs (Intel Xeon)."]}}